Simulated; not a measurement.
{"formula": "PdS2O7", "space_group": "P2_1/c", "property": "pair of antisites", "of": {"defect": "O and S on each other's sites", "ends_as": "another defect, in which an exchanged atom lies far from the site that it was given", "charge": 0}, "method": {"name": "r²SCAN supercell, relaxed in a fixed cell", "program": "dft", "known_error": "It wasn't checked against measurement; in our tests larger cells changed it by up to 0.52 eV, and may change it by more where the two atoms aren't neighbours or leave their sites."}, "notes": ["Two nearby atoms of unlike elements, from among O and S, were exchanged in an antiferromagnetic supercell of 120 atoms that repeats every 9.6 Å, and all atoms were relaxed in the fixed cell.", "Only the neutral defect was calculated, though in a crystal with a gap a charged one may cost less.", "An element's sites are numbered in the order in which the structure lists them.", "The remaining notes are on the crystal's structure and ground state.", "r²SCAN can choose the wrong magnetic order, or give one to a crystal that really has none."], "caution": "Some of these results are doubtful; see the notes after them.", "structure": {"cell": {"a": 5.075, "b": 12.904, "c": 9.429, "beta": 121.2}, "sites": [["Pd", "4e", 0.1268, 0.1505, 0.3309], ["S", "4e", 0.2795, 0.6885, 0.5836], ["S", "4e", 0.3704, 0.0226, 0.6953], ["O", "4e", 0.0061, 0.1818, 0.0747], ["O", "4e", 0.1948, 0.5167, 0.2664], ["O", "4e", 0.22, 0.1091, 0.5829], ["O", "4e", 0.2516, 0.7484, 0.7057], ["O", "4e", 0.3167, 0.5676, 0.6465], ["O", "4e", 0.4461, 0.2112, 0.922], ["O", "4e", 0.4808, 0.5566, 0.1303]], "relaxed_in": "r²SCAN", "starting_structure": "a calculated one from the Materials Project"}, "values": {"energy_to_exchange_two_nearby_atoms_eV": 5.24}, "ground_state": {"method": "r²SCAN", "program": "dft", "energy_above_hull_meV_per_atom": 0, "magnetic_order": "antiferromagnetic"}, "notes_on_the_results": {"notes": ["Those differ slightly, which adds to the error of any difference between the runs, and can by itself fail a check.", "The cheapest pair that stays exchanged is O4–S1 (1.45 Å), whose exchange takes 5.24 eV.", "The exchanged O ends 1.0 Å from the site that it was given, so the energy is that of what the swap turns into, and not of a plain pair of antisites. The distances that shorten by 0.4 Å or more, to under 3.6 Å, are 1 O–S from 2.44 to 1.44 Å, 1 O–Pd from 3.38 to 2.73 Å, 1 O–Pd from 4.35 to 3.00 Å, 1 O–O from 3.17 to 2.40 Å, 2 O–S from 3.79 to 3.29 Å, 3 O–O from 3.12 to 2.68 Å and 8 more, which may include new bonds. In all, 3 O move by 0.7 to 1.9 Å.", "The crystal's gap in r²SCAN is 1.99 eV, and the swap leaves 4.0 electrons in it, about 0.5 eV above the valence band, and 4.0 empty states in it, about 1.4 eV above the valence band (from 1.2 to 1.7 eV in this cell). Further filled levels lie up to about 0.2 eV above the valence band.", "A learned potential (PET-OMat) gave DFT its first guesses. It also pushed the atoms around this pair to look for other minima, and the lowest that it reached in that way led DFT to the form that counts. Also relaxed: O7–S2 (1.44 Å), 0.23 eV higher; O2–S2 (1.46 Å), 2.91 eV higher; O7–S2 (3.55 Å) from a pushed guess, 3.43 eV higher; O5–S1 (4.24 Å), 3.97 eV higher; O7–S2 (3.81 Å), 4.11 eV higher; O7–S2 (3.55 Å) from its first guess, 4.34 eV higher; O2–S1 (3.57 Å), 5.40 eV higher; O3–S1 (3.40 Å), 5.99 eV higher. O5–S1 (1.64 Å), O6–S1 (1.45 Å), O1–S1 (1.45 Å) and O5–S2 (1.62 Å) don't count, since on relaxing one of the two atoms goes back to its own site. But the exchange of O5–S1 (1.64 Å) then leaves another defect, with an atom of O 0.8 Å from the nearest O site. That takes only about 4.7 eV, on the relaxation's k-points and with no further check, so the crystal may disorder more easily than its swap suggests. Further pairs were relaxed only with that potential, which puts O3–S2 (1.45 Å), O3–S1 (3.02 Å), O2–S1 (3.50 Å) and 12 more higher, though it can misrank them, but can't rule out O4–S2 (3.34 Å) and O1–S2 (4.13 Å).", "The remaining notes are on the crystal's structure and ground state.", "Without a U, the gap in r²SCAN of a compound with moments on an open d shell can be several times too narrow."]}, "run_times": {"this_property": ["The learned potential PET-OMat, relaxations of a supercell with an antisite pair, 2 runs (120 atoms): 5.0 min (10 defect positions) and 8.1 min (19 defect positions) on 16 vCPUs (AMD EPYC).", "r²SCAN relaxation in a fixed cell, 14 runs (120 atoms, 4 k-points, spin-polarised): from 89 s (7 steps) to 14 min (53 steps) on 16 vCPUs (AMD EPYC), summing to 72 min.", "r²SCAN relaxation in a fixed cell (120 atoms, 4 k-points, spin-polarised, 25 steps): 55 min on 16 vCPUs (AMD EPYC).", "r²SCAN single point, 7 runs (spin-polarised): from 17 s (40 atoms, 12 k-points) to 2.6 min (120 atoms, 12 k-points) on 16 vCPUs (AMD EPYC), summing to 10 min.", "Together these used 40 vCPU-hours.", "Its runs, timed or not, include those on the perfect crystal."]}}